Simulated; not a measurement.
{"formula": "Zr2TiIr9", "space_group": "P4/mmm", "property": "optical response and colour of a metal", "method": {"name": "r²SCAN", "program": "dft", "known_error": "In our tests on 21 metals, its reflectance near 633 nm missed the measured one by 4 percentage points in the median, but by 19 to 28 in copper, TiN and AuAl₂, and in an earlier test by 38 in VN."}, "notes": ["The spectrum is that of independent particles, without local fields or spin–orbit coupling. The free electrons' damping isn't calculated, but taken as 0.1 eV. The transitions between bands are smeared by 0.1 eV, and their lifetimes, which would smooth peaks and dips, are left out.", "A reflectance is a flat surface's at normal incidence, and the colour is that of its mirror reflection in daylight. They and ε are means over polarisations. The film is free-standing and has that mean ε, and the sunlight is AM1.5G. The sphere is far smaller than the wavelength, and a value for a range is a mean over photon energy. The dip is the lowest clear local minimum from 390 to 750 nm, and its place is only rough.", "The lowest plasmon is taken as the first energy at which ε₁ rises through zero with an ε₂ under 2, or under 5 if that zero is sharp. The strongest peak of energy loss can lie far higher. Over 8 eV ε₁ often grazes zero, so the plasmon can be many eV wide, and another zero could have counted. Its energy hasn't been tested against measurement."], "values": {"unscreened_plasma_energy_of_free_electrons_eV": 5.62, "least_unscreened_plasma_energy_over_polarisations_eV": 5.22, "polarisation_of_plasmon_and_onset": "across c", "lowest_plasmon_eV": 13.29, "interband_onset_eV": null, "reflectance_percent": {"450 nm": 60, "550 nm": 54, "633 nm": 50, "650 nm": 50}, "permittivity_at_633_nm": {"ε1": 10, "ε2": 21}, "dip_in_reflectance": {"wavelength_nm": 690, "reflectance_percent": 48}, "interband_ε2": {"0.5 eV": 55, "0.75 eV": 32, "1 eV": 33, "1.25 eV": 43, "1.5 eV": 24, "2 eV": 21, "3 eV": 25, "5 eV": 12}, "colour_CIELAB": {"L*": 78, "a*": -3, "b*": -6, "C*": 6}, "sunlight_absorbed_by_an_opaque_piece_percent": 38, "daylight_through_a_10_nm_film_percent": 16, "width_of_hyperbolic_range_eV": 0.0, "absorption_of_a_small_sphere_in_water_um2_per_um3": {"400 to 700 nm": 8.2, "700 to 1350 nm": 4.9}, "mean_interband_ε2_from_800_to_2500_nm": 37}, "structure": {"cell": {"a": 3.923, "c": 11.754}, "sites": [["Zr", "2g", 0, 0, 0.3306], ["Ti", "1a", 0, 0, 0], ["Ir", "1c", 0.5, 0.5, 0], ["Ir", "2e", 0, 0.5, 0.5], ["Ir", "2h", 0.5, 0.5, 0.3308], ["Ir", "4i", 0, 0.5, 0.1593]], "relaxed_in": "r²SCAN", "starting_structure": "a calculated one from the Alexandria database"}, "ground_state": {"method": "r²SCAN", "program": "dft", "energy_above_hull_meV_per_atom": 7, "magnetic_order": "none"}, "notes_on_the_results": {"notes": ["The free electrons' plasma energy is 5.62 eV (5.8 across c and 5.2 along c). The plasmon is given for light polarised across c, where the crystal conducts best. That polarisation's ε₁ first rises through zero at 1.00 eV, but with an ε₂ of 37 that is too damped to count as a plasmon. The lowest zero that is sharp, or has little loss, is the plasmon at 13.29 eV.", "Up to 8 eV, the mean ε₂ of the transitions between bands has local peaks of 49 at 1.2 eV and 36 at 2.5 eV. For light polarised across c, the ε₂ of the transitions between bands is already over 1 at 0.3 eV, the lowest energy that is looked at, so no onset is given. A clear window, in which it stays under 1 just above the plasmon, is looked for only where the plasmon lies under 5 eV.", "Between 0.5 and 5 eV, a small sphere of it in water absorbs with its most prominent peak at 1.68 eV, where its cross-section for each volume is 9.2 μm² per μm³ and ε is 0.80 + 19i. By 5 eV that cross-section has risen further, to 37. The sphere's plasmon needs ε₁ near −3.5 and a small ε₂.", "From 3.32 eV to 3.48 eV, ε₁ is negative for one polarisation and positive for another. But to count as hyperbolic it has to be larger in size than ε₂ in both, and no such range is 0.05 eV wide. Within that stretch it comes nearest at 3.38 eV, where ε is 1.3 + 27i across c and −1.4 + 28i along c."]}, "run_times": {"this_property": ["r²SCAN single point with independent-particle optics (12 atoms, 324 k-points, 162-point k-mesh for the optics, 213 bands, k·p interpolation between the k-points): 3.2 min on 4 vCPUs (Intel Xeon)."]}}